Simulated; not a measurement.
{"fragment": "O2", "formula": "O2", "covered_by": "tmm*, 3 in the cell, or 2.2 a nm²", "abbreviations": {"tmm": "trimethylenemethane, C4H6"}, "face": "Ru(10-15)", "about": "Part of a network of reactions for the thermal atomic layer deposition of Ru on itself. The slab was cut from the crystal at rev-vdW-DF2's lattice (a = 2.711, c = 4.276 Å), and is 7.2 Å thick, with its lowest 50% of atoms held. It has narrow (0001) terraces, between steps of both close-packed sorts. In rev-vdW-DF2's tests of this slab with Cl, CO and an adatom, a finer k-mesh than the energies' moved an energy of adsorption by up to 0.01 eV (0.6%), a wider cell (where the site was the same) by 0.01 eV (0.6%), and more held layers by 0.13 eV (7.0%), where the percentages are of those energies' mean size.", "method": "Plane-wave PAW DFT in our DFT code. rev-vdW-DF2 made the structures and vibrations, from starts that learned potentials proposed, and r²SCAN+rVV10, optB88-vdW and RPBE are single points on those structures. optB88-vdW is close kin to rev-vdW-DF2, so their agreement shows little. RPBE has no dispersion, so it binds large fragments too weakly, to the slab and to each other. A star marks what is adsorbed. Energies are electronic, with no zero-point energy unless they say so. PET-MAD ran with D3 dispersion. The slab is Ru80, with its lowest 40 atoms held, in a cell of 1.35 nm² by 22.5 Å, with a dipole correction. Its k-mesh is 2×2 shifted for structures and 3×3 for energies, which are extrapolated from a Gaussian smearing of 0.2 eV. Each energy had a search for lower electronic states. rev-vdW-DF2's also tested for a magnet, and the other methods have spin only where it found one. In a bond or a structure the slab's atoms are marked (s) and the layer's (l), and z is from the slab's highest atom under the layer alone. Atoms count as bonded within 1.22 times the sum of their covalent radii plus 0.1 Å, and hollows of different stacking aren't told apart. Wavenumbers are with the slab held still, so by the reduced mass the stretch of a bond to one of its atoms is too low, by up to about half where that atom is much the lighter. The layer is held still too, so the stretch of a heavy atom's bond to one of its light atoms can be several times too low. The layer's copies are spectators, and whatever the equation names is added to them. Every structure has that same count, which stay whole on the slab but are arranged anew, and its energy is taken against the layer alone, as its own search arranged it, which needn't be the lowest way. What is added can squeeze the spectators into the rest of a small cell, which can cost more than on a wide face at this coverage. Only a metal atom that is added, bare or in a complex, may bond to spectators, and not if one of its ligands is their like. Any other bond to one counts as another species, and so as another step. Whether such a layer would form, or last at a process's temperature, isn't tested here.", "the_layer_alone_in_rev-vdW-DF2": {"copies_by_their_bonds": {"C to 1 Ru (×4)": 2, "C to 1 Ru (×3)": 1}}, "known_errors": ["Against 9 binding energies of H, O and small molecules on Ru, Rh and Ir, derived from measurements, the mean absolute error was 0.33 eV (29% of the mean size) in rev-vdW-DF2, 0.49 (43%) in r²SCAN+rVV10, 0.33 (29%) in optB88-vdW and 0.29 (25%) in RPBE. In rev-vdW-DF2, all of them were too strong. RPBE's error is mostly that of NH₃ and two alkanes, which it binds too weakly or not at all. In rev-vdW-DF2, 7 differences between them of over 0.2 eV (0.61 on average) were 25% off, and 100% had the right sign. So rev-vdW-DF2 missed our pass mark (0.2 eV and 25%, with differences under 50% off and 85% right in sign). Trends between faces are barely tested. No measured case had a halogen, a precursor or a large ligand, or was on Mo or a compound.", "That check is of clean faces. Among spectators only two values were checked, water's binding among O on Ru and CO's barrier to burning among O on Rh (with 0.44 of a layer, against the measured 0.5), and the mean absolute error was 0.18 eV (20% of the mean size) in rev-vdW-DF2, 0.33 (37%) in r²SCAN+rVV10, 0.18 (21%) in optB88-vdW and 0.27 (30%) in RPBE. These are too few for a pass.", "A lower arrangement may exist. A fragment that is no step's reactant has seldom had such a start.", "Of 161 random states and tops on covered faces, a search twice as long from another seed found one lower by over 0.1 eV for 29 (18%), by 1.12 eV at most, and only a higher one for 25. It found one for 1 of the 2 that had none.", "In 14 random cases with no spin in the narrower cells, VASP's r²SCAN+rVV10 gave the saddles' heights over their two ends within 0.008 eV of this program's on average (1.0% of their mean size), and 0.04 eV at worst."], "search": "The learned potential PET-MAD relaxed 56 starts, and then 32 changes to the lowest. The starts brought the free molecule down onto the layer or into a hole in it, or took its poses from the clean face, so a lower form may lie behind a barrier. Some were set aside, as it broke up (20 starts). Another learned potential relaxed the lowest again. DFT relaxed 5 of the proposed structures.", "reaction": "O2(g) → O2*", "its_energy_eV": {"covered": {"rev-vdW-DF2": -3.0, "r²SCAN+rVV10": -2.94, "optB88-vdW": -3.07, "RPBE": -2.35, "range": "0.72 eV, 25% of their mean size (0.13 eV without RPBE)", "signs": "agree"}}, "in_rev-vdW-DF2": {"bonded": "O to 1 Ru (×2)", "bonds_to_the_slab_Å": {"O1–Ru(s)": [1.9], "O2–Ru(s)": [1.9]}, "own_bonds_Å": {"O1–O2": 1.47}, "bader_charge_e": -0.86, "bader_charges_e": {"O1": -0.43, "O2": -0.43}, "work_function_eV": {"the_layer_alone": 4.24, "with_it": 4.54}, "wavenumbers_cm-1": "92 235 239 247 518 549", "to_the_nearest_spectators_Å": ["O1–H(l) 3.39", "O1–C(l) 3.58", "O2–H(l) 3.85"], "structure_Å": "O1 0.00 0.00 1.80; O2 -0.15 1.47 1.80; Ru(s) 0.44 -0.56 0.04; Ru(s) 0.16 2.12 0.05; H(l) -2.16 -2.60 1.52; C(l) 1.42 -3.28 2.00; H(l) -3.99 1.64 2.00"}, "notes": ["So that value says nothing of the layer's effect, and isn't given."], "doubts": ["Some of these results are doubtful; see the notes after them."], "notes_on_the_results": {"doubts": ["In rev-vdW-DF2 2 of 5 starts of O2* didn't stay as they were. The lowest of those became 2 O*, 1.52 eV below the given state, which may be short-lived.", "On PET-MAD 20 of 56 starts of O2* broke up, so it may split where it reaches the slab, as most of those starts put it in a ready hole in the layer. Its state is only the lowest that stayed whole."]}, "run_times": ["a search for a fragment's layers with the learned potential PET-MAD (160 atoms): 4,257 s on 16 vCPUs (AMD EPYC).", "anneals by molecular dynamics, and relaxations with a learned potential, and not DFT (110 atoms): 30 s on one shared H100.", "relaxations with a learned potential, and not DFT, 2 runs (110 to 112 atoms): 2 s each on one shared H100.", "rev-vdW-DF2 relaxation of a slab in our DFT code, 10 runs (110 to 112 atoms): 142 to 1,259 s each on 16 vCPUs (AMD EPYC, Intel Xeon).", "rev-vdW-DF2 single point on a slab in our DFT code, with a search for lower electronic states, 6 runs (110 to 112 atoms): 73 to 561 s each on 16 vCPUs (AMD EPYC, Intel Xeon).", "a search for a fragment's poses with the learned potential PET-MAD (82 atoms): 227 s on 16 vCPUs (AMD EPYC).", "a search for a fragment's poses among spectators with the learned potential PET-MAD (112 atoms): 641 s on 16 vCPUs (Intel Xeon).", "r²SCAN+rVV10 single point on a slab in our DFT code, with a search for lower electronic states, 3 runs (110 to 112 atoms): 215 to 248 s each on 16 vCPUs (AMD EPYC).", "optB88-vdW single point on a slab in our DFT code, with a search for lower electronic states, 3 runs (110 to 112 atoms): 57 to 81 s each on 16 vCPUs (AMD EPYC).", "RPBE single point on a slab in our DFT code, with a search for lower electronic states, 3 runs (110 to 112 atoms): 57 to 69 s each on 16 vCPUs (AMD EPYC).", "rev-vdW-DF2 force constants of an adsorbate by finite differences in our DFT code (112 atoms): 515 s on 16 vCPUs (Intel Xeon)."]}